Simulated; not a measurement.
{"formula": "Ca3Ga4O9", "space_group": "Cmm2", "property": "pair of antisites", "of": {"defect": "Ca and Ga on each other's sites", "charge": 0}, "method": {"name": "r²SCAN supercell, relaxed in a fixed cell", "program": "dft", "known_error": "It wasn't checked against measurement; in our tests larger cells changed it by up to 0.52 eV, and may change it by more where the two atoms aren't neighbours or leave their sites."}, "notes": ["Two nearby atoms of unlike elements, from among Ca and Ga, were exchanged in a supercell of 96 atoms that repeats every 10.6 Å, and all atoms were relaxed in the fixed cell.", "Only the neutral defect was calculated, though in a crystal with a gap a charged one may cost less.", "An element's sites are numbered in the order in which the structure lists them.", "The remaining notes are on the crystal's structure and ground state.", "The gap in r²SCAN is typically 20 to 30% too narrow, by our tests."], "values": {"energy_to_exchange_two_nearby_atoms_eV": 2.2}, "structure": {"cell": {"a": 14.346, "b": 16.776, "c": 5.309}, "sites": [["Ca", "2a", 0, 0, 0], ["Ca", "4d", 0.2401, 0, 0.0519], ["Ca", "4e", 0, 0.4022, 0.0957], ["Ca", "8f", 0.1295, 0.2097, 0.0381], ["Ga", "4d", 0.3878, 0, 0.6121], ["Ga", "4e", 0, 0.2624, 0.532], ["Ga", "8f", 0.1088, 0.0941, 0.5148], ["Ga", "8f", 0.2005, 0.3346, 0.5649], ["O", "2b", 0, 0.5, 0.7802], ["O", "4c", 0.25, 0.25, 0.761], ["O", "4d", 0.1021, 0, 0.343], ["O", "4d", 0.3914, 0, 0.2728], ["O", "4e", 0, 0.1543, 0.4038], ["O", "4e", 0, 0.2718, 0.869], ["O", "8f", 0.1006, 0.3048, 0.3645], ["O", "8f", 0.1133, 0.0899, 0.8505], ["O", "8f", 0.1697, 0.4149, 0.7782], ["O", "8f", 0.207, 0.1393, 0.3412]], "relaxed_in": "r²SCAN", "starting_structure": "a measured one from the Crystallography Open Database"}, "ground_state": {"method": "r²SCAN", "program": "dft", "energy_above_hull_meV_per_atom": 0, "magnetic_order": "none"}, "notes_on_the_results": {"notes": ["The cheapest pair is Ca4–Ga4 (3.78 Å), whose exchange takes 2.20 eV.", "The mean distance to the atoms that were nearest to each site goes from 2.32 to 2.14 Å with Ga on Ca4's site (5 O, which end at 1.81 to 3.17 Å) and from 1.85 to 2.20 Å with Ca on Ga4's site (4 O). Those atoms are each site's nearest before the swap, and needn't be so afterwards. The distances that shorten by 0.4 Å or more, to under 3.6 Å, are 2 Ga–O from 2.30 to 1.85 Å, 1 Ca–O from 2.97 to 2.44 Å, 1 Ga–O from 2.37 to 1.95 Å, 1 O–O from 3.46 to 2.96 Å, 2 O–O from 3.65 to 3.06 Å and 1 O–O from 4.48 to 3.36 Å. One O atom moves by 0.7 Å.", "The crystal's gap in r²SCAN is 3.37 eV, and the swap leaves no level deep in it, and no free electrons or holes. Its filled levels lie up to about 0.2 eV above the valence band.", "A learned potential (PET-OMat) gave DFT its first guesses, and found no other low minimum by pushing the atoms around this pair, leaving aside any in which it goes back. Also relaxed: Ca4–Ga4 (3.58 Å), 0.03 eV higher; Ca4–Ga4 (3.64 Å), 0.32 eV higher; Ca4–Ga4 (3.43 Å), 0.34 eV higher; Ca4–Ga2 (3.38 Å), 0.40 eV higher; Ca4–Ga3 (3.20 Å), 0.46 eV higher; Ca4–Ga3 (3.40 Å), 0.47 eV higher; Ca1–Ga3 (3.40 Å), 0.52 eV higher; Ca3–Ga4 (3.97 Å), 0.60 eV higher; Ca4–Ga2 (3.33 Å), 0.67 eV higher; Ca1–Ga4 (5.61 Å), 0.70 eV higher; Ca1–Ga4 (5.93 Å), 0.70 eV higher; Ca1–Ga3 (3.52 Å), 0.83 eV higher; and 2 more. Further pairs were relaxed only with that potential, which puts Ca1–Ga2 (5.05 Å), Ca2–Ga3 (3.76 Å), Ca3–Ga4 (4.18 Å) and 19 more higher, though it can misrank them, but can't rule out Ca2–Ga4 (3.89 Å)."]}, "run_times": {"this_property": ["The learned potential PET-OMat, relaxations of a supercell with an antisite pair (96 atoms, 38 defect positions): 2.4 min on 16 vCPUs (Intel Xeon).", "r²SCAN relaxation in a fixed cell, 16 runs (96 atoms, 8 k-points): from 24 s to 2.1 min (both of those: 5 steps) on 16 vCPUs, summing to 17 min.", "r²SCAN single point, 33 runs: from 21 s (48 atoms, 32 k-points) to 2.7 min (96 atoms, 8 k-points, spin-polarised) on 16 vCPUs, summing to 35 min.", "r²SCAN single point (48 atoms, 16 k-points): 59 s on 4 vCPUs (Intel Xeon).", "Together these used 15 vCPU-hours.", "Its runs, timed or not, include those on the perfect crystal."]}}